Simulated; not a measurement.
{"formula": "In3SCl7", "space_group": "P3m1", "property": "effective masses", "method": {"name": "r²SCAN+rVV10 without spin–orbit coupling or phonons, as the bare bands' conductivity masses, averaged over each edge's carriers at 300 K", "program": "The DFT code and BoltzTraP2 26.3.1", "known_error": "We have no test on bands as narrow as its holes', whose masses depend strongly on the functional, and whose real carriers often hop as small polarons, while in our tests the electrons' masses of 12 semiconductors were 8% off HSE06's."}, "notes": ["A carrier's mass is the harmonic mean over directions.", "The distance to the next band is the least at one k-point, among the states within 0.1 eV of the edge.", "The remaining notes are on the crystal's structure and ground state.", "The gap of a halide in r²SCAN+rVV10 is typically 25 to 35% too narrow, by our tests."], "values": {"electron_mass_mₑ": 0.43, "electron_masses_by_direction_mₑ": {"in the ab plane": 0.38, "along c": 0.56}, "electron_density_of_states_mass_mₑ": 0.42, "effective_density_of_conduction_states_at_300_K_per_cm3": 6.8e+18, "conduction_bottom_at": "Γ", "distance_to_the_next_conduction_band_eV": 0.36, "hole_mass_mₑ": 6.7, "hole_masses_by_direction_mₑ": {"in the ab plane": 35, "along c": 2.5}, "hole_density_of_states_mass_mₑ": 11, "effective_density_of_valence_states_at_300_K_per_cm3": 8.6e+20, "valence_top_at": "K", "distance_to_the_next_valence_band_eV": 0.12}, "structure": {"cell": {"a": 7.41, "c": 5.912}, "sites": [["In", "3d", 0.159, 0.841, 0], ["S", "1a", 0, 0, 0.2445], ["Cl", "1b", "1/3", "2/3", 0.7498], ["Cl", "3d", 0.4949, 0.5051, 0.2246], ["Cl", "3d", 0.8366, 0.1634, 0.7444]], "relaxed_in": "r²SCAN+rVV10", "starting_structure": "a calculated one, made by putting other elements into a structure from the Materials Project or the Crystallography Open Database and relaxing it with the learned potential PET-OMat"}, "ground_state": {"method": "r²SCAN+rVV10", "program": "dft", "energy_above_hull_meV_per_atom": 17, "magnetic_order": "none"}, "run_times": {"this_property": ["r²SCAN+rVV10 single point with band energies, 2 runs (11 atoms, 36 k-points): 20 s (bands at 3 k-points) and 22 s (bands at 31 k-points) on 4 vCPUs (Intel Xeon).", "r²SCAN+rVV10 single point with band energies, 4 runs (11 atoms, 36 k-points): from 6 s (bands at 61 k-points) to 29 s (bands at 320 k-points) on 16 vCPUs, summing to 70 s.", "BoltzTraP2, band interpolation and Boltzmann transport (11 atoms, 6 bands, 187 irreducible k-points): 9 s on 4 vCPUs (AMD EPYC).", "Together these used 22 vCPU-minutes."]}}